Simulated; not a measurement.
{"title": "F₂ breaking the Si–Ge back bond of (*Ge)(*Si)SiF₂, on Si(100)-(2×1), with one F on each dimer atom (after 1 F₂)", "sort": "cleavage of a back bond", "process": "chemical etching, by neutral molecules or atoms in a vacuum, with no ions, light or solvent", "equation": "(*Ge)(*Si)SiF₂ + F₂(g) → (*Si)SiF₃ + *GeF", "notation": "A star marks an atom that is bound to the rest of the solid, a dot a dangling bond, and (g) one molecule or atom in the gas.", "surface": "Si(100)-(2×1), with one F on each dimer atom. Ge took the place of one of the Si atoms that bind the reacting atom to the solid. The surface had already been through (*Ge)(*Si)(*SiF)SiF + F₂(g) → (*Ge)(*Si)SiF₂ + *SiF₂. Each earlier step gave the lowest such product that a search found, whatever its barrier.", "molecules": ["F₂, fluorine"], "series": [{"series": "A molecule breaks one of a surface atom's bonds (the proton's relay: none; the surface: Si(100)-(2×1), with one F on each dimer atom; the site: 1; the bond: to *Ge (a back bond); the atom's end groups: F₂; the atom's bonds to the solid: 2; the earlier steps: 1 × F₂; the atom's replaced neighbours: 1 Ge)", "what_changes": "the etchant", "here": "F₂"}, {"series": "A molecule breaks one of a surface atom's bonds (the etchant: F₂; the proton's relay: none; the surface: Si(100)-(2×1), with one F on each dimer atom; the site: 1; the atom's end groups: F₂; the atom's bonds to the solid: 2; the earlier steps: 1 × F₂; the atom's replaced neighbours: 1 Ge; the kind of bond: one to the solid)", "what_changes": "the bond", "here": "to *Ge (a back bond)"}, {"series": "A molecule breaks one of a surface atom's bonds (the etchant: F₂; the proton's relay: none; the surface: Si(100)-(2×1), with one F on each dimer atom; the site: 1; the atom's end groups: F₂; the atom's bonds to the solid: 2; the earlier steps: 1 × F₂; the kind of bond: one to the solid)", "what_changes": "the atom's replaced neighbours, and where an atom has unlike bonds the one that breaks", "here": "1 Ge, bond to *Ge (a back bond)"}, {"series": "A molecule breaks one of a surface atom's bonds (the etchant: F₂; the proton's relay: none; the surface: Si(100)-(2×1), with one F on each dimer atom; the site: 1; the atom's end groups at first: F; the atom's replaced neighbours: 1 Ge; the kind of bond: one to the solid; the earlier steps' gas: F₂)", "what_changes": "the number of earlier steps on that atom, and where an atom has unlike bonds the one that breaks", "here": "1, (*Ge)(*Si)SiF₂, bond to *Ge (a back bond)"}, {"series": "A molecule breaks one of a surface atom's bonds (the etchant: X₂; the proton's relay: none; the surface: Si(100)-(2×1), with one X on each dimer atom; the site: 1; the bond: to *Ge (a back bond); the atom's end groups: X₂; the atom's bonds to the solid: 2; the earlier steps: 1 × X₂; the atom's replaced neighbours: 1 Ge)", "what_changes": "the halogen X", "here": "F"}], "method": {"slab": "The slab was cut from the bulk crystal, with 7 atomic layers and an H-capped back. The lowest 2 layers and their H are held. For this record DFT relaxed all but the 32 held atoms of the slab's 82 (GeSi₅₅H₁₆F₁₀), in a periodic cell of 10.87 by 10.87 Å at 90° (1.18 nm²) that is 25 Å high.", "dft": "Plane-wave PAW DFT, with a cutoff of 570 eV (around which the plane waves fade out), a 2×2 mesh of k-points shifted from Γ by 0.5 and 0.5 of a step, Gaussian smearing of 0.01 eV and a dipole correction. Each gas is one molecule in a box, at the same cutoff. Structures were converged on r²SCAN+rVV10's own forces, to 0.03 eV/Å unless a doubt says otherwise, by our optimiser, in which a learned potential only chooses the next point. Each energy is then a single point with a search for lower electronic states, magnetic ones included. The values in HSE06-D3(BJ), rev-vdW-DF2, RPBE and ωB97M-V are such single points on r²SCAN+rVV10's structures, and not those methods' own minima or saddles. RPBE has no dispersion term, so can put a state that dispersion binds, as it does a large adsorbed molecule, far too high.", "search": "Paths were searched with the potential PET-MAD (PET-MAD-S 1.6, learned from r²SCAN without spin), with D3(BJ) added. From 1 choice of reacting atoms it relaxed 80 poses with the bonds half made, tried to climb from 16 of them to saddles, and drove the bonds from 26 other starts, and found 2 paths, repeats included. One of the lowest paths was then tried in DFT. A path, or another reaction altogether, may exist. Beside those counts, a second search from 40 new starts, with another learned potential, offered DFT no further path. Paths that begin after some other reaction were refused. That was so for 11 of the first search's tries, so another reaction may come first. Products with no other broken bond were also sought from every side of the bond. In a further try DFT led the etchant to the bond along 1 open line, which PET-MAD had helped to choose. On a line, one of the etchant's atoms was held near points 0.2 Å apart while the rest relaxed roughly, and was then let go. Saddles were sought freely from the humps of any line that ended as asked. Of 1 start, none gave the step's new bonds with no other change, and 1 took the etchant to another atom or bond.", "zero_point_terms": "They are harmonic, from the vibrations of 11 atoms at and around the reacting bonds, with all the others held.", "warnings": "The optimiser's points go through the program's interface for dynamics, which can warn of a trajectory's energy whenever the search jumps to an unrelated structure. A real change of electronic state at a given structure shows against its single point, and is then listed as a doubt."}, "known_errors": ["Where 17 saddles from the same search were set against experiments, mostly for small molecules on silicon and metals, r²SCAN+rVV10's energy from the gas was off by 0.38 eV on average (70% of their mean size), and too low in 16. Against seven measured activation energies of eliminations from silanes, halodisilanes and germanes in the gas, r²SCAN+rVV10 with zero-point terms was off by 0.18 eV on average (8%), and missed our mark on the changes between like reactions (0.28 eV off, or about 100% of their mean size). On those molecules ωB97M-V (7%) and CCSD(T) (5%) met our marks. The highest step of one atom's removal didn't predict the measured activation energies of eight whole etches of Si and SiO₂, and missed our mark. Three of those, all by halogens or their atoms, had a stage for which no path to a stable product was found, and the other five were off by 0.8 eV on average (about 80%).", "In a random 44 steps with a whole barrier, a harder search from another seed moved that by a mean 0.04 eV (3%), and lowered no highest saddle by over 0.05 eV, but in two it found only a barrier 0.3 or 0.5 eV (5 or 48%) higher. Of eight with a partial or stray path, it lowered one by 1.05 eV (75% of those barriers' mean). Of 11 with no barrier, it gave a saddle in one. ", "Energies are electronic ones, extrapolated to no smearing, with no zero-point, thermal or entropy terms and no spin–orbit coupling. They hold for this slab and coverage, and the slab's size wasn't varied for this case.", "A surface that earlier steps prepared may not be in its lowest form. "], "doubts": ["In this step both of the molecule's halves form new bonds. A step in which one atom is taken and the rest escapes as a radical wasn't searched, and may be easier.", "Some of these results are doubtful; see the notes after them."], "reacting_bonds": {"mechanism_searched": "The reacting Si atom gains F, and the Ge atom from which it parts gains F.", "where_the_product's_search_began": "directly", "bonds_to_form": ["Si49–F83", "Ge48–F84"], "bonds_to_break": ["F83–F84", "Si49–Ge48"]}, "outcome": "No path for this step was found, so the barrier is unknown. The search ended thus: “A fragment took another site first.” The product is the lowest that a separate search with the potential found, relaxed by DFT. That was the first search's, and a lower one was then found.", "values": [{"quantity": "barrier", "definition": "No path was found.", "eV": null}, {"quantity": "adsorption energy", "definition": "The energy of the adsorbed complex less that of the reactants apart. It's negative where the gas binds, before it reacts. Only places near the reacting sites were searched.", "eV": {"r²SCAN+rVV10": -0.19, "HSE06-D3(BJ)": -0.04, "rev-vdW-DF2": -0.11, "RPBE": 0.16}, "agreement": "The slab's 3 methods with dispersion agree on the sign, and span 0.15 eV, or 79% of r²SCAN+rVV10's value. RPBE, without dispersion, has the opposite sign to r²SCAN+rVV10.", "zero_point_term_to_add_eV": {"r²SCAN+rVV10": 0.02}}, {"quantity": "reaction energy", "definition": "The energy of the surface after the step less that of the reactants apart. It's negative where the step releases energy.", "eV": {"r²SCAN+rVV10": -6.99, "HSE06-D3(BJ)": -6.63, "rev-vdW-DF2": -6.56, "RPBE": -5.8, "ωB97M-V": -7.07}, "agreement": "The slab's 4 methods with dispersion agree on the sign, and span 0.51 eV, or 7% of r²SCAN+rVV10's value. RPBE, without dispersion, has the same sign as r²SCAN+rVV10.", "zero_point_term_to_add_eV": {"r²SCAN+rVV10": 0.07}}, {"quantity": "reaction energy to the lowest product found", "definition": "The same equation's energy, to the lowest product of a separate search over sites and conformers, which a learned potential proposed and DFT relaxed. No path to that product was calculated. This case's series take this value. Its route or site: directly. In it Ge48 is bonded to F84, Si36, Si56 and Si33; Si49 is bonded to F83, F73, F81 and Si41; F83 is bonded to Si49; F84 is bonded to Ge48.", "eV": {"r²SCAN+rVV10": -7.27, "HSE06-D3(BJ)": -6.93, "rev-vdW-DF2": -6.84, "RPBE": -6.17, "ωB97M-V": -7.32}, "agreement": "The slab's 4 methods with dispersion agree on the sign, and span 0.48 eV, or 7% of r²SCAN+rVV10's value. RPBE, without dispersion, has the same sign as r²SCAN+rVV10."}], "states": {"about": "All of these are r²SCAN+rVV10's, unless a key names another method. An atom's number is its place in the cell, and a bonded neighbour is any atom within about 1.3 times the sum of the covalent radii, which at a saddle can be a mere contact. Energies count from the surface before the step, with any arriving gas far away. Bader's charges are left out where their basins were doubtful, and on a slab with covalent bonds between like atoms, where their signs can mislead. Löwdin's are on another scale, and are too positive by the electrons that their orbitals miss, as their mean shows. A slab's gap and edges are those of the whole thin slab at its k-points, surface states and underside included, so they aren't the material's own. Those points omit Γ, so they can overstate even the slab's gap, and serve only to compare states. Where a molecule has no bound empty level, its LUMO is a state of its box. The dipole is the whole cell's, and is positive where its positive end is on top.", "in_order": [{"state": "the surface before the step", "is": "a minimum", "lengths_Å": {"Si49–Ge48": 2.38}, "bonded_neighbours_Å": {"Ge48": "Si49 2.38, Si56 2.39, Si36 2.39, Si33 2.41", "Si49": "F81 1.58, F73 1.60, Si41 2.34, Ge48 2.38"}, "loewdin_charges_e": {"Ge48": -0.21, "Si49": 1.28, "mean of all atoms": 0.04}, "gap_eV": {"r²SCAN+rVV10": 1.45, "HSE06-D3(BJ)": 1.9}, "band_edges_from_the_vacuum_eV": {"r²SCAN+rVV10": {"highest_filled": -6.7, "lowest_empty": -5.25}, "HSE06-D3(BJ)": {"highest_filled": -7.08, "lowest_empty": -5.18}}, "dipole_e_Å": -1.01}, {"state": "the arriving gas", "is": "a molecule of F₂", "lengths_Å": {"F83–F84": 1.4}, "bonded_neighbours_Å": {"F83": "F84 1.40", "F84": "F83 1.40"}, "loewdin_charges_e": {"F83": 0.02, "F84": 0.02, "mean of all atoms": 0.02}, "homo_lumo_gap_eV": {"r²SCAN+rVV10": 4.73, "HSE06-D3(BJ)": 7.19}}, {"state": "the adsorbed complex", "is": "a minimum off the path, the lowest that was found with the gas whole, which may lie at another site", "energy_eV": -0.19, "lengths_Å": {"F83–F84": 1.4, "F84–F77": 2.45, "F83–Si49": 3.18}, "bonded_neighbours_Å": {"Si49": "F81 1.58, F73 1.60, Si41 2.34, Ge48 2.38", "F77": "Si53 1.60", "F83": "F84 1.40", "F84": "F83 1.40"}, "loewdin_charges_e": {"Si49": 1.27, "F77": -0.45, "F83": 0.02, "F84": 0.02, "mean of all atoms": 0.04}, "gap_eV": {"r²SCAN+rVV10": 1.06, "HSE06-D3(BJ)": 1.9}, "dipole_e_Å": -1.0}, {"state": "the surface after the step", "is": "a minimum", "energy_eV": -6.99, "lengths_Å": {"Si49–F83": 1.62, "Ge48–F84": 1.89, "F83–F84": 2.34, "Si49–Ge48": 3.44}, "bonded_neighbours_Å": {"Ge48": "F84 1.89, Si33 2.36, Si56 2.39, Si36 2.41", "Si49": "F73 1.57, F83 1.62, F81 1.62, F84 2.01, Si41 2.35", "F83": "Si49 1.62", "F84": "Ge48 1.89, Si49 2.01"}, "loewdin_charges_e": {"Ge48": 0.38, "Si49": 1.69, "F83": -0.48, "F84": -0.45, "mean of all atoms": 0.04}, "gap_eV": {"r²SCAN+rVV10": 1.61, "HSE06-D3(BJ)": 2.06}, "band_edges_from_the_vacuum_eV": {"r²SCAN+rVV10": {"highest_filled": -6.95, "lowest_empty": -5.34}, "HSE06-D3(BJ)": {"highest_filled": -7.34, "lowest_empty": -5.28}}, "dipole_e_Å": -1.14, "other_bonds_since_the_reactants": "Si49–F84 formed"}]}, "structures": {"about": "Positions in Å of the reacting groups and the atoms that hold them, with the vacuum along +z. The minima and saddles are r²SCAN+rVV10's. The slab is periodic in its plane, so two bonded atoms may be printed a cell apart.", "the surface before the step": "Si33 -0.04 5.44 12.43; Si36 2.76 2.74 12.29; Si41 4.15 6.79 13.72; Ge48 1.38 4.02 13.77; Si49 2.61 5.62 15.03; Si56 0.48 2.16 14.98; F73 1.51 6.70 15.46; F81 3.19 5.07 16.39", "the surface after the step": "Si33 -0.14 5.46 12.31; Si36 2.79 2.77 12.33; Si41 4.19 6.80 13.78; Ge48 1.15 3.96 13.61; Si49 3.45 5.55 15.62; Si56 0.46 2.14 15.00; F73 2.59 6.22 16.76; F81 4.90 5.49 16.33; F83 3.25 3.94 15.52; F84 1.70 5.45 14.64"}, "notes_on_the_results": {"doubts": ["In the surface after the step F84 bridges Ge48 and Si49, which the equation doesn't show."]}, "run_times": ["r²SCAN+rVV10 relaxation, with the learned potential PET-MAD choosing the steps, 12 runs (80 to 84 atoms): 38 to 178 s each on 16 vCPUs (AMD EPYC, Intel Xeon).", "r²SCAN+rVV10 single point, with a search for lower electronic states, 15 runs (80 to 84 atoms): 58 to 275 s each on 16 vCPUs (AMD EPYC, Intel Xeon).", "search for the lowest product with the learned potential PET-MAD and D3(BJ), 2 runs (82 to 84 atoms): 200 to 278 s each on 16 vCPUs (AMD EPYC, Intel Xeon).", "r²SCAN+rVV10 relaxation of a molecule in the DFT code, with the learned potential PET-MAD choosing the steps (2 atoms): 16 s on 8 vCPUs (AMD EPYC).", "r²SCAN+rVV10 single point of a molecule in the DFT code, with a search for lower electronic states (2 atoms): 18 s on 8 vCPUs (AMD EPYC).", "relaxations with the learned potential PET-MAD and D3(BJ) (82 atoms): 212 s on 8 vCPUs (AMD EPYC).", "search for the step's paths with the learned potential PET-MAD and D3(BJ), 2 runs (84 atoms): 1,413 to 3,298 s each on 16 vCPUs (AMD EPYC, Intel Xeon).", "starts for a second search with the learned potential PET-MAD and D3(BJ), 2 runs (84 atoms): 352 to 435 s each on 8 vCPUs (AMD EPYC).", "searches for saddles and their ends with a learned potential, and not DFT, 2 runs (84 atoms): 117 to 285 s each on one shared H100.", "r²SCAN+rVV10 search for saddles and their ends in the DFT code, with the learned potential PET-MAD choosing the steps, 2 runs (84 atoms): 1,400 to 2,737 s each on 16 vCPUs (AMD EPYC, Intel Xeon).", "rev-vdW-DF2 single point of a molecule in the DFT code, with a search for lower electronic states (2 atoms): 8 s on 8 vCPUs (AMD EPYC).", "RPBE single point of a molecule in the DFT code, with a search for lower electronic states (2 atoms): 5 s on 8 vCPUs (AMD EPYC).", "HSE06-D3(BJ) single point of a molecule in the DFT code, with a search for lower electronic states (2 atoms): 14 s on 8 vCPUs (AMD EPYC).", "ωB97M-V single point of a molecule in the DFT code, with a search for lower electronic states (2 atoms): 33 s on 8 vCPUs (AMD EPYC).", "rev-vdW-DF2 single point, with a search for lower electronic states, 5 runs (82 to 84 atoms): 44 to 66 s each on 16 vCPUs (AMD EPYC, Intel Xeon).", "RPBE single point, with a search for lower electronic states, 5 runs (82 to 84 atoms): 39 to 74 s each on 16 vCPUs (AMD EPYC, Intel Xeon).", "HSE06-D3(BJ) single point, with a search for lower electronic states, 4 runs (82 to 84 atoms): 14 to 22 s each on one H200.", "ωB97M-V single point, with a search for lower electronic states, 2 runs (82 to 84 atoms): 35 to 37 s each on one H200.", "r²SCAN+rVV10 force constants by finite differences in the DFT code, 7 runs (82 to 84 atoms): 607 to 1,094 s each on 16 vCPUs (AMD EPYC 9755, Intel Xeon 6975P-C).", "r²SCAN+rVV10 force constants by finite differences in the DFT code (2 atoms): 20 s on 8 vCPUs (AMD EPYC).", "rev-vdW-DF2 single points on 3 structures in the DFT code, with a search for lower electronic states (84 atoms): 273 s on 16 vCPUs (Intel Xeon).", "RPBE single points on 3 structures in the DFT code, with a search for lower electronic states (84 atoms): 235 s on 16 vCPUs (Intel Xeon).", "HSE06-D3(BJ) single points on 3 structures in the DFT code, with a search for lower electronic states (84 atoms): 42 s on one H200.", "search for open lines to the bond with the learned potential PET-MAD and D3(BJ) (84 atoms): 618 s on 16 vCPUs (AMD EPYC).", "r²SCAN+rVV10 search for a direct attack in the DFT code, with the learned potential PET-MAD choosing the steps (84 atoms): 675 s on 16 vCPUs (Intel Xeon).", "search for an intact product with the learned potential PET-MAD and D3(BJ) (84 atoms): 276 s on 16 vCPUs (Intel Xeon).", "HSE06-D3(BJ) single point, with a search for lower electronic states (84 atoms): 329 s on 16 vCPUs (AMD EPYC).", "ωB97M-V single point, with a search for lower electronic states (84 atoms): 1,553 s on 16 vCPUs (Intel Xeon)."]}